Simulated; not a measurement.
{"formula": "YAgCr2O8", "space_group": "I-4", "property": "large polarons", "method": {"name": "r²SCAN, by Fröhlich's model and Feynman's solution of it, from the band masses, the Born charges and the vibrations at Γ", "program": "dft", "known_error": "In our tests on six simple semiconductors and halides, the electrons' coupling lay within 20% of the value that follows from measurements in five (listed by Devreese, arXiv:cond-mat/0004497) and was half of it in CuCl (whose measured phonon we took from memory), and holes, edges of d or f bands and compounds of Pb, Bi or Po weren't tested."}, "notes": ["Masses are in electron masses, at the polar phonons' energy from each band edge, and α is the Fröhlich coupling. The model leaves out short-range forces, which can trap a carrier whatever its α.", "Here k is in the reciprocal vectors of the cell that is given.", "The remaining notes are on the crystal's structure and ground state.", "The gap in r²SCAN is typically 20 to 30% too narrow, by our tests."], "caution": "Some of these results are doubtful; see the notes after them.", "structure": {"cell": {"a": 5.024, "c": 11.407}, "sites": [["Ag", "2a", 0, 0, 0], ["Y", "2c", 0, 0.5, 0.25], ["Cr", "2b", 0, 0, 0.5], ["Cr", "2d", 0, 0.5, 0.75], ["O", "8g", 0.12, 0.2427, 0.4178], ["O", "8g", 0.1363, 0.7453, 0.8254]], "relaxed_in": "r²SCAN", "starting_structure": "a calculated one, made by putting other elements into a structure from the Materials Project or the Crystallography Open Database and relaxing it with the learned potential PET-OMat"}, "values": {"electron_frohlich_coupling": 2.66, "electron_polaron_binding_meV": 127, "electron_polaron_mass_m_e": 3.2, "hole_frohlich_coupling": 5.16, "hole_polaron_binding_meV": 257, "hole_polaron_mass_m_e": null, "mean_longitudinal_polar_phonon_meV": 46}, "ground_state": {"method": "r²SCAN", "program": "dft", "energy_above_hull_meV_per_atom": 7, "magnetic_order": "none"}, "notes_on_the_results": {"notes": ["ε∞ is 5.70 and ε₀ is 14.5, and 1/ε∞ − 1/ε₀, as a mean over directions, is 0.106. The longitudinal polar modes that screen most lie between 21 and 118 meV. One mean stands for them only roughly.", "Electrons, at a point near k = (0, 0, 0.22): the conductivity mass is 1.7, and α uses ⟨√m⟩² = 1.9. Summed over the polar modes, α is 2.66, and with a mean phonon of 46 meV the length √(ħ/2mω) is 6.6 Å. The polaron is bound by 127 meV, and its mass is 3.2. With the band's anisotropy, the coupling adds to the polaron's mass, to first order, as α = 3.06 would in a round band. By direction and band, the masses run from about 1.2 to 5.8 or more, so one mass stands for them only roughly.", "Holes, at the zone-boundary point k = (0.5, 0, 0.5): the conductivity mass is 6.1, and α uses ⟨√m⟩² = 7.2. Summed over the polar modes, α is 5.16, and with a mean phonon of 46 meV the length √(ħ/2mω) is 3.4 Å. The polaron is bound by 257 meV, and its mass is 44. With the band's anisotropy, the coupling adds to the polaron's mass, to first order, as α = 6.92 would in a round band. By direction and band, the masses run from about 2.4 to 82 or more, so one mass stands for them only roughly. The polaron's mass counts as no value, since at so strong a coupling it rises steeply with any error in α, and the carrier may trap itself.", "Each band within 0.12 eV of an edge is calculated out to 0.4 Å⁻¹ from it, and interpolated smoothly between the calculated directions. The conductivity mass is from the carriers' mean squared speed in those bands, by Boltzmann's weights. Their kT is set to two fifths of the phonons' energy, so that a parabolic band's current would be carried at that energy.", "For the coupling and the range of masses, a band is taken as a parabola in each direction, which understates α and the polaron's mass where it flattens further out. Where it doesn't reach the phonons' energy, the parabola is fitted where it comes nearest to that, and is rough. In the coupling, a split-off band counts by its Boltzmann factor at 300 K, or is left out if it's over 0.04 eV away and flat in some direction. A polaron's mass is the conductivity mass times the factor that Feynman's whole solution gives for the ellipsoid that best fits its band.", "With so narrow a calculated gap, ε∞ and a light band's mass can be far off, and the polarons' values with them."]}, "run_times": {"this_property": ["r²SCAN DFPT Γ-point phonons, permittivity and Born charges with their ground state (12 atoms, 128 k-points, further k-points of its own for the field's response): 97 s on 4 vCPUs (AMD EPYC 9R45).", "r²SCAN single point with band energies, 2 runs (12 atoms, 75 k-points): 6 s (bands at 1 k-point) and 22 s (bands at 99 k-points) on 4 vCPUs (AMD EPYC).", "r²SCAN single point with band energies (12 atoms, 75 k-points, bands at 189 k-points): 13 s on 16 vCPUs (Intel Xeon).", "Together these used 12 vCPU-minutes."]}}